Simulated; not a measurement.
{"formula": "SrReF6", "space_group": "Fm-3m", "property": "refractive index and optical absorption", "method": {"name": "r²SCAN by independent particles, moved to HSE06's gap, without excitons, local fields, phonons or spin–orbit coupling", "program": "dft", "known_error": "We have no test on magnets, and in our tests on 54 other crystals with direct gaps over 1.2 eV, it missed the refractive index measured below the gap by 3% on average."}, "notes": ["In a magnet one shift for all transitions is crude, and those within an ion's own shell, which colour many such crystals, are missing. Its magnetic order, with its orbitals, has less symmetry than the given structure, and so adds to any difference between polarisations. Domains, or warmth, would average that part out. If p, d or f levels of Re form a band edge, spin–orbit coupling mixes them, which can brighten a weak or forbidden transition, though not one that parity forbids.", "Spin–orbit coupling, which is left out, may change the gap and this spectrum.", "The onsets share the error of HSE06's gap. In our one test on a magnet of a 4d or 5d metal HSE06's gap was about 2 eV wider than the measured one, and in 44 magnetic insulators of 3d metals it missed by 0.7 eV on average.", "The remaining notes are on the crystal's structure and ground state.", "With spin–orbit coupling a gap in r²SCAN is usually too narrow, so it needn't be nearer the real one than the gap without.", "The magnetic orders were compared without spin–orbit coupling, which is strong on Re, and can change which is lowest.", "r²SCAN can choose the wrong magnetic order, or give one to a crystal that really has none."], "caution": "Some of these results are doubtful; see the notes after them.", "values": {"refractive_index_at_long_wavelengths": 1.41, "electronic_permittivity": 1.97, "refractive_index_at_589_nm": 1.41, "abbe_number": 65, "onset_of_direct_absorption_at_1_per_μm_eV": 4.27, "onset_above_band_gap_eV": 0.17, "onset_of_direct_absorption_at_10_per_μm_eV": 8.47, "direct_absorption_at_589_nm_per_μm": 0, "efficiency_of_an_ideal_solar_cell_0.5_μm_thick_by_direct_absorption_percent": 0.0}, "structure": {"cell": {"a": 8.728}, "sites": [["Sr", "4a", 0, 0, 0], ["Re", "4b", 0.5, 0.5, 0.5], ["F", "24e", 0.2757, 0, 0]], "relaxed_in": "r²SCAN", "starting_structure": "a calculated one, made by putting other elements into a structure from the Materials Project or the Crystallography Open Database and relaxing it with the learned potential PET-OMat"}, "ground_state": {"method": "r²SCAN", "program": "dft", "energy_above_hull_meV_per_atom": 0, "magnetic_order": "antiferromagnetic"}, "notes_on_the_results": {"notes": ["Every transition is moved up by 1.48 eV, which makes the least direct gap 4.19 eV, as in HSE06. The band gap in HSE06 is 4.10 eV, and without phonons nothing is absorbed between the two.", "The transition across r²SCAN's least direct gap is forbidden or nearly so: its Kane energy 2|p|²/m is under 0.01 eV. No transition at that point up to 3.0 eV higher has a mean Kane energy of 1 eV.", "The polarisations' onsets lie close together: their spread, from where one reaches 1 per μm to where all do, is 0.01 eV.", "Up to 11 eV, the mean ε₂, smoothed by 0.1 eV, has peaks of 4.6 at 8.7 eV and 1.8 at 10.8 eV.", "The order of its spins splits polarisations that the given structure makes alike, so the spread of the onsets is unsure, and the birefringence may owe something to that order.", "The remaining notes are on the crystal's structure and ground state.", "Without a U, the gap in r²SCAN of a compound with moments on an open d shell can be several times too narrow."]}, "run_times": {"this_property": ["HSE06 single point with band energies (16 atoms, 32 k-points, bands at 2 k-points, spin-polarised): 35 s on 16 vCPUs (Intel Xeon).", "r²SCAN single point with independent-particle optics (16 atoms, 108 k-points, 151 bands, k·p interpolation between the k-points, spin-polarised): 2.4 min on 4 vCPUs (Intel Xeon).", "r²SCAN single point with independent-particle optics (16 atoms, 108 k-points, 1 k-point for the optics, 50 empty bands, spin-polarised): 50 s on 4 vCPUs (Intel Xeon).", "Together these used 22 vCPU-minutes."]}}